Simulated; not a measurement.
{"formula": "HgCo(SCN)4", "space_group": "I-4", "property": "phonon spectrum", "method": {"name": "harmonic phonons by finite displacements in r²SCAN", "program": "The DFT code for the forces and phonopy 4.13 for the dynamical matrices, with our own scripts for the force constants, their interpolation and the sums", "known_error": "In our tests of r²SCAN on magnetic insulators, mostly with a U, the highest optical frequency at Γ, without any longitudinal shift, was typically 1% from the measured one and at worst 35% (17 crystals), and the entropy, which lacks the spins' part, up to 22% too low (4). Those tests had phonopy's usual interpolation, and not this one, which hasn't been tested against measurement. It's least sure for the softest sound waves, which it can make too stiff or too soft, and so for the displacements, above all in layers, chains or molecules."}, "notes": ["The force constants are from frozen waves at 4 distinct wavevectors, on a superlattice that is at least 9 Å across. One further wave was calculated apart, and the interpolation doesn't use it.", "The LO–TO splitting is from Born charges and ε∞ found by perturbation theory with PBEsol+U, on the crystal as relaxed in PBEsol+U, with a U of 3.32 eV on Co, so the longitudinal modes and the highest frequency are less sure than the rest.", "The optical frequencies at Γ are without the shift of the longitudinal modes.", "On a superlattice under 10 Å across the displacements may be off by 5% or more, since it has few of the long waves on which they rest.", "The sums over the modes are given whether or not the crystal survives to each temperature, and leave out anharmonicity, thermal expansion and the spins' part.", "An instability between the calculated wavevectors could be missed, as could a weak one to a uniform strain.", "The Debye temperature is that of a Debye spectrum with the same mean frequency, and can lie far from the usual one, which rests on the sound waves.", "Wavevectors q are in the reciprocal axes of the conventional cell. After ≡ comes the shortest equivalent one.", "The values leave out spin–orbit coupling.", "The remaining notes are on the crystal's structure and ground state.", "r²SCAN can choose the wrong magnetic order, or give one to a crystal that really has none."], "caution": "The crystal's structure or ground state is in some doubt; see the notes after the results.", "values": {"has_imaginary_modes": false, "highest_frequency_cm-1": 2198, "optical_frequencies_at_gamma_cm-1": [32, 62, 62, 65, 72, 72, 82, 102, 131, 131, 168, 174, 181, 181, 183, 210, 216, 216, 222, 233, 299, 310, 310, 450, 451, 452, 452, 470, 470, 472, 472, 833, 834, 835, 835, 2156, 2167, 2167, 2189], "highest_longitudinal_frequency_at_gamma_cm-1": 2193, "frequencies_at_zone_boundary_cm-1": {"q = (1/2, 1/2, 0)": [18, 26, 41, 42, 45, 55, 70, 70, 77, 77, 102, 130, 131, 167, 172, 178, 180, 188, 208, 219, 223, 224, 233, 298, 311, 322, 448, 450, 452, 452, 469, 471, 472, 473, 833, 833, 835, 836, 2159, 2164, 2183, 2195], "q = (0, 0, 1) ≡ (1, 0, 0)": [21, 25, 25, 36, 63, 63, 64, 71, 77, 77, 94, 132, 132, 171, 171, 177, 177, 183, 205, 224, 224, 227, 232, 301, 312, 312, 448, 450, 450, 453, 471, 471, 471, 474, 834, 834, 835, 835, 2163, 2163, 2180, 2198], "q = (1/2, 0, 1/2)": [29, 33, 38, 44, 47, 53, 66, 73, 76, 77, 108, 109, 117, 157, 165, 176, 187, 196, 206, 219, 220, 227, 230, 303, 308, 310, 449, 450, 451, 452, 469, 470, 470, 472, 832, 834, 835, 837, 2167, 2169, 2173, 2179]}, "dispersion_cm-1": {"(ζ, 0, 0)": {"ζ = 0": [0, 0, 0, 32, 62, 65, 65, 72, 74, 82, 103, 131, 132, 168, 174, 181, 183, 187, 210, 216, 218, 222, 233, 299, 310, 324, 450, 451, 452, 452, 470, 470, 472, 472, 833, 834, 835, 835, 2156, 2167, 2189, 2193], "ζ = 1/2*": [15, 18, 30, 42, 52, 61, 69, 70, 75, 80, 101, 131, 132, 167, 172, 179, 182, 186, 207, 218, 224, 224, 232, 299, 311, 319, 449, 450, 451, 453, 470, 470, 472, 473, 833, 834, 835, 835, 2159, 2164, 2184, 2196], "ζ = 1": [21, 25, 25, 36, 63, 63, 64, 71, 77, 77, 94, 132, 132, 171, 171, 177, 177, 183, 205, 224, 224, 227, 232, 301, 312, 312, 448, 450, 450, 453, 471, 471, 471, 474, 834, 834, 835, 835, 2163, 2163, 2180, 2198]}, "(ζ, ζ, 0)": {"ζ = 0": [0, 0, 0, 32, 62, 65, 65, 72, 74, 82, 103, 131, 132, 168, 174, 181, 183, 187, 210, 216, 218, 222, 233, 299, 310, 324, 450, 451, 452, 452, 470, 470, 472, 472, 833, 834, 835, 835, 2156, 2167, 2189, 2193], "ζ = 1/4*": [13, 19, 26, 34, 55, 62, 68, 71, 75, 81, 103, 131, 132, 167, 173, 180, 181, 188, 208, 218, 220, 224, 232, 298, 311, 323, 449, 451, 452, 452, 469, 470, 472, 472, 833, 833, 835, 835, 2158, 2166, 2186, 2195], "ζ = 1/2": [18, 26, 41, 42, 45, 55, 70, 70, 77, 77, 102, 130, 131, 167, 172, 178, 180, 188, 208, 219, 223, 224, 233, 298, 311, 322, 448, 450, 452, 452, 469, 471, 472, 473, 833, 833, 835, 836, 2159, 2164, 2183, 2195]}, "(0, 0, ζ)": {"ζ = 0": [0, 0, 0, 36, 62, 62, 65, 72, 72, 84, 103, 131, 131, 169, 178, 181, 181, 183, 211, 216, 216, 222, 233, 306, 310, 310, 450, 451, 452, 452, 470, 470, 472, 472, 833, 834, 835, 835, 2167, 2167, 2167, 2189], "ζ = 1/2*": [31, 31, 31, 49, 50, 50, 66, 75, 75, 76, 110, 110, 116, 156, 164, 186, 187, 187, 206, 221, 221, 224, 232, 304, 309, 309, 449, 450, 450, 453, 469, 470, 470, 472, 832, 835, 835, 836, 2168, 2168, 2173, 2179], "ζ = 1": [21, 25, 25, 36, 63, 63, 64, 71, 77, 77, 94, 132, 132, 171, 171, 177, 177, 183, 205, 224, 224, 227, 232, 301, 312, 312, 448, 450, 450, 453, 471, 471, 471, 474, 834, 834, 835, 835, 2163, 2163, 2180, 2198]}}, "density_of_states": {"bin_width_cm-1": 200, "percent_of_modes": [43, 19, 19, 0, 10, 0, 0, 0, 0, 0, 10]}, "mean_frequency_cm-1": 464, "mean_frequency_by_element_cm-1": {"Hg": 55, "Co": 215, "C": 747, "N": 569, "S": 241}, "debye_temperature_of_the_mean_frequency_K": 891, "widest_gap_cm-1": 1318, "branch_groups": [{"branches": 10, "range_cm-1": [0, 84], "kinetic_energy_percent": {"S": 45, "Hg": 26, "Co": 11}}, {"branches": 3, "range_cm-1": [94, 132], "kinetic_energy_percent": {"N": 68, "C": 16, "S": 11}}, {"branches": 5, "range_cm-1": [155, 196], "kinetic_energy_percent": {"N": 40, "S": 32, "C": 22}}, {"branches": 5, "range_cm-1": [204, 233], "kinetic_energy_percent": {"S": 55, "N": 35}}, {"branches": 3, "range_cm-1": [298, 324], "kinetic_energy_percent": {"Co": 56, "S": 34}}, {"branches": 4, "range_cm-1": [448, 453], "kinetic_energy_percent": {"C": 72, "N": 24}}, {"branches": 4, "range_cm-1": [469, 474], "kinetic_energy_percent": {"C": 71, "N": 20}}, {"branches": 4, "range_cm-1": [830, 838], "kinetic_energy_percent": {"N": 41, "S": 33, "C": 25}}, {"branches": 4, "range_cm-1": [2156, 2198], "kinetic_energy_percent": {"C": 58, "N": 41}}], "zero_point_energy_meV_per_atom": 86.4, "vibrational_free_energy_meV_per_atom": {"50 K": 85, "100 K": 81, "200 K": 65, "298 K": 40, "600 K": -69, "1000 K": -265}, "vibrational_entropy_J_per_K_mol_atoms": {"50 K": 5.0, "100 K": 10.9, "200 K": 20.3, "298 K": 27.2, "600 K": 41.3, "1000 K": 52.8}, "isochoric_heat_capacity_J_per_K_mol_atoms": {"50 K": 6.3, "100 K": 10.9, "200 K": 16.0, "298 K": 18.5, "600 K": 21.6, "1000 K": 23.2}, "isochoric_specific_heat_at_298_K_J_per_g_K": 0.528, "mean_on_site_force_constant_N_per_m": {"Hg": 69, "Co": 233, "C": 769, "N": 653, "S": 219}, "rms_displacement_along_one_axis_at_298_K_Å": {"Hg": 0.198, "Co": 0.182, "C": 0.183, "N": 0.204, "S": 0.201}, "rms_displacement_along_one_axis_at_0_K_Å": {"Hg": 0.049, "Co": 0.055, "C": 0.073, "N": 0.082, "S": 0.07}, "rms_displacement_by_axis_at_298_K_Å": {"Hg": {"c": 0.244, "perpendicular to c": 0.17}, "Co": {"c": 0.209, "perpendicular to c": 0.166}, "C": {"c": 0.203, "perpendicular to c": 0.172}, "N": {"c": 0.226, "perpendicular to c": 0.192}, "S": {"c": 0.216, "perpendicular to c": 0.193}}}, "structure": {"cell": {"a": 11.1, "c": 4.589}, "sites": [["Hg", "2a", 0, 0, 0], ["Co", "2c", 0, 0.5, 0.25], ["C", "8g", 0.0742, 0.2777, 0.8883], ["N", "8g", 0.0451, 0.3632, 0.0183], ["S", "8g", 0.1179, 0.16, 0.7018]], "relaxed_in": "r²SCAN", "starting_structure": "a calculated one from the Materials Project"}, "ground_state": {"method": "r²SCAN", "program": "dft", "energy_above_hull_meV_per_atom": 293, "magnetic_order": "ferromagnetic", "kind_of_order_is_decided_in_this_method": false}, "notes_on_the_results": {"notes": ["For the interpolation, each force constant, apart from the dipoles' part, which is summed by Ewald's method, is shared among its pair's periodic images, with weights that fall as the seventh power of their distance, and the shares are then adjusted to meet Born and Huang's conditions of rotational invariance and zero stress. That leaves the modes at the superlattice's own wavevectors as they were calculated.", "Calculated apart, the lowest mode is 7 cm⁻¹ at q = (1/4, 0, 0), where the interpolation gives 8.", "The zone's boundary is listed only where a wave doubles the cell. The softest mode there has 81% of its kinetic energy on Hg and 14% on S, and moves the atoms mostly along c. Hg moves furthest.", "The forces are those of its calculated ferromagnetic order at 0 K.", "The dispersion's lines are in the reciprocal axes of the conventional cell, and run from Γ up to the wave that doubles the primitive cell. A point with * is interpolated, which is least sure for the lowest branches, and can make a real mode imaginary, or an imaginary one real. At ζ = 0 the longitudinal modes have their shift for that direction. On a superlattice under 10 Å across, a low mode with * can be off by half or more, as one was in our test of HfVGe.", "The remaining notes are on the crystal's structure and ground state.", "The magnetic order is undecided, since the lowest states are too close to rank with confidence.", "The gap depends on the order: in r²SCAN and on the same k-points, another state, with opposed spins and no net moment, has a gap that is 0.13 eV wider.", "Without a U, the gap in r²SCAN of a compound with moments on an open d shell can be several times too narrow."]}, "run_times": {"this_property": ["r²SCAN single point (14 atoms, 96 k-points, spin-polarised): 81 s on 4 vCPUs (Intel Xeon).", "r²SCAN single point, 118 runs (spin-polarised): from 18 s (14 atoms, 96 k-points) to 13 min (112 atoms, 21 k-points) on 16 vCPUs, summing to 4.1 h.", "PBEsol+U single point, 5 runs (14 atoms, spin-polarised): from 10 s (45 k-points) to 55 s (160 k-points) on 4 vCPUs (Intel Xeon), summing to 1.8 min.", "PBEsol+U search for the lowest filling of the orbitals, 2 runs (14 atoms, spin-polarised, light settings): 14 s (3×3×3 k-mesh) and 23 s (24 k-points) on 4 vCPUs (Intel Xeon).", "PBEsol+U relaxation (14 atoms, 45 k-points, spin-polarised, 8 steps): 46 s on 4 vCPUs (Intel Xeon).", "PBEsol+U single point with band energies, 3 runs (14 atoms, 160 k-points, spin-polarised): from 17 s (bands at 30 k-points) to 20 s (bands at 45 k-points) on 16 vCPUs (Intel Xeon), summing to 55 s.", "PBEsol+U DFPT permittivity and Born charges with their ground state (14 atoms, 48 k-points, further k-points of its own for the field's response, spin-polarised): 63 s on 16 vCPUs (Intel Xeon).", "phonopy, phonon spectrum and thermal properties from given force constants (14 atoms): 5 s on 4 vCPUs (AMD EPYC).", "phonopy, phonon spectrum and thermal properties from given force constants (14 atoms): 26 s on 1 vCPU (Intel Xeon).", "phonopy, phonon density of states from given force constants (14 atoms): 10 s on 1 vCPU (Intel Xeon).", "phonopy, phonon dispersion from given force constants (14 atoms): 1 s on 1 vCPU (Intel Xeon).", "Together these used 66 vCPU-hours."]}}